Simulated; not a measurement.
{"formula": "La4SiN2", "space_group": "Cmcm", "property": "optical response and colour of a metal", "method": {"name": "r²SCAN", "program": "dft", "known_error": "In our tests on 21 metals, its reflectance near 633 nm missed the measured one by 4 percentage points in the median, but by 19 to 28 in copper, TiN and AuAl₂, and in an earlier test by 38 in VN."}, "notes": ["The spectrum is that of independent particles, without local fields or spin–orbit coupling. The free electrons' damping isn't calculated, but taken as 0.1 eV. The transitions between bands are smeared by 0.1 eV, and their lifetimes, which would smooth peaks and dips, are left out.", "A reflectance is a flat surface's at normal incidence, and the colour is that of its mirror reflection in daylight. They and ε are means over polarisations. The film is free-standing and has that mean ε, and the sunlight is AM1.5G. The sphere is far smaller than the wavelength, and a value for a range is a mean over photon energy. The dip is the lowest clear local minimum from 390 to 750 nm, and its place is only rough.", "r²SCAN misplaces the f levels of La, so the transitions from or to them are unreliable.", "The lowest plasmon is taken as the first energy at which ε₁ rises through zero with an ε₂ under 2, or under 5 if that zero is sharp. The strongest peak of energy loss can lie far higher. Over 8 eV ε₁ often grazes zero, so the plasmon can be many eV wide, and another zero could have counted. Its energy hasn't been tested against measurement."], "values": {"unscreened_plasma_energy_of_free_electrons_eV": 2.38, "least_unscreened_plasma_energy_over_polarisations_eV": 1.7, "polarisation_of_plasmon_and_onset": "along b", "lowest_plasmon_eV": 11.76, "interband_onset_eV": null, "reflectance_percent": {"450 nm": 40, "550 nm": 37, "633 nm": 44, "650 nm": 45}, "permittivity_at_633_nm": {"ε1": 1.5, "ε2": 11}, "dip_in_reflectance": {"wavelength_nm": 510, "reflectance_percent": 35}, "interband_ε2": {"0.5 eV": 31, "0.75 eV": 19, "1 eV": 14, "1.25 eV": 16, "1.5 eV": 17, "2 eV": 10, "3 eV": 11, "5 eV": 6.3}, "colour_CIELAB": {"L*": 68, "a*": 6, "b*": -1, "C*": 7}, "sunlight_absorbed_by_an_opaque_piece_percent": 56, "daylight_through_a_10_nm_film_percent": 43, "width_of_hyperbolic_range_eV": 0.04, "absorption_of_a_small_sphere_in_water_um2_per_um3": {"400 to 700 nm": 17, "700 to 1350 nm": 6.5}, "mean_interband_ε2_from_800_to_2500_nm": 18}, "structure": {"cell": {"a": 4.035, "b": 12.554, "c": 12.75}, "sites": [["La", "4a", 0, 0, 0], ["La", "4c", 0, 0.4236, 0.25], ["La", "8f", 0, 0.2696, 0.6105], ["Si", "4c", 0, 0.0953, 0.25], ["N", "8f", 0, 0.3586, 0.0536]], "relaxed_in": "r²SCAN", "starting_structure": "a calculated one from the Alexandria database"}, "ground_state": {"method": "r²SCAN", "program": "dft", "energy_above_hull_meV_per_atom": 58, "magnetic_order": "none"}, "notes_on_the_results": {"notes": ["The free electrons' plasma energy is 2.38 eV (1.9 along a, 3.2 along b and 1.7 along c). The plasmon is given for light polarised along b, where the crystal conducts best. That polarisation's ε₁ first rises through zero at 0.94 eV, but with an ε₂ of 11 that is too damped to count as a plasmon. The lowest zero that is sharp, or has little loss, is the plasmon at 11.76 eV.", "Up to 8 eV, the mean ε₂ of the transitions between bands has local peaks of 17 at 1.4 eV and 12 at 2.8 eV. For light polarised along b, the ε₂ of the transitions between bands is already over 1 at 0.3 eV, the lowest energy that is looked at, so no onset is given. A clear window, in which it stays under 1 just above the plasmon, is looked for only where the plasmon lies under 5 eV.", "At 633 nm, by axis, ε is −3.1 + 12i along a, 1.7 + 11i along b and 5.9 + 11i along c. Depending on the polarisation, it reflects 51% along a, 41% along b and 38% along c, a contrast of 13 points.", "The absorption of a small sphere of it in water has no strong, clear peak between 0.5 and 5 eV, but rises to 57 μm² per μm³ by 5 eV. The sphere's plasmon needs ε₁ near −3.5 and a small ε₂.", "From 5.52 eV to 6.92 eV, ε₁ is negative for one polarisation and positive for another, and that is the widest of several such stretches. But to count as hyperbolic it has to be larger in size than ε₂ in both, and no such range is 0.05 eV wide. Within that stretch it comes nearest at 5.79 eV, where ε is 1.1 + 5.7i along a, 0.54 + 5.3i along b and −1.2 + 6.1i along c."]}, "run_times": {"this_property": ["r²SCAN single point with independent-particle optics (14 atoms, 192 k-points, 247 bands, k·p interpolation between the k-points): 2.7 min on 4 vCPUs (AMD EPYC)."]}}